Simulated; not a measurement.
{"material": "amorphous SiO₂/largely crystalline HfO₂ with an oxide layer of 75% P and 25% Pa", "family": "dipole layers between amorphous silica and largely crystalline hafnia", "design": {"dopant": "P", "codopant": "Pa", "share": 25}, "added_cations_1e14_per_cm2": {"P": 5.44, "Pa": 1.81}, "method": "Learned potentials made this structure. NEP89 quenched the two films, and PET-MAD relaxed them, and then, with every mass set to 25 u, melted the middle of the stack at 5000 K, held it at 3200 K for 4.5 ps, cooled it to 1400 K in 9 ps and then to 100 K, and relaxed it. r²SCAN at 500 eV (PAW, Γ point, dipole correction) then relaxed it for up to 12 steps, towards 0.12 eV/Å. Atoms tagged 0 stayed where the potentials put them, and those tagged 2 moved as one body. The undoped stacks' and crystalline oxides' values were calculated beforehand in the DFT code, with the same PAW files. A threshold shift is the vacuum step of a blank, which is the same stack with a layer of HfO₂, less this stack's. In trials with P alone, no chain of bonds joined the silica to the hafnia in 3 of 16 cells. The shift of such a cell is that of two separate faces with the oxide between them, and not of a bonded gate stack.", "check_against_measurements": "This method missed its check: for six elements, differences between mean shifts were 0.32 V off, where 0.25 was allowed and predicting no change gives 0.44. That supports a large change's direction, and not its size. The other quantities are unchecked. No measured shift was compared for P. No measured shift was compared for Pa.", "limits": "There is no silicon channel, gate metal or fixed charge, and the layer was put at the interface by hand. The potentials have no explicit long-range electrostatics. PET-MAD's energies favour large dipoles more than r²SCAN's do, so it probably exaggerates differences between layers. The slab's free faces can set its gap. The melt's height is fixed by an assumed volume for each oxide, which the added thickness mostly repeats.", "note": "This is one small glass. Its step scatters from glass to glass by 0.6 to 1.2 V, depending on the layer, so only the mean of many is a prediction. A state's shares are as the DFT code divides it among the atoms, and another division would give other shares.", "zero_of_the_shifts": "The blank only adds HfO₂ to HfO₂, which should shift nothing, yet its vacuum step lies 0.26 ± 0.05 V from that of the stack with no layer, for an unknown cause. So the zero of these shifts is unsure by about that much, and those from the blank were mostly more negative than the measured ones.", "threshold_shift_of_all_cells_V": {"mean": -0.594, "standard_error": 0.094, "cells": 126, "mean_from_the_stack_with_no_layer": -0.326}, "r2SCAN": {"vacuum_step_hafnia_less_silica_eV": -0.354, "slab_gap_eV": 2.77, "highest_filled_state_shares": {"O": 0.96, "Si": 0.0, "Hf": 0.04, "Pa": 0.0, "P": 0.0}, "lowest_empty_state_shares": {"O": 0.09, "Si": 0.0, "Hf": 0.01, "Pa": 0.9, "P": 0.0}, "threshold_shift_V": -1.029, "largest_force_left_eV_per_angstrom": 0.431, "dopants": {"P": {"effective_coordination_number": 3.95, "oxygen_bond_angstrom": 1.538, "share_of_its_oxygens_on_Si": 0.09, "share_of_its_oxygens_on_Hf": 0.65}, "Pa": {"effective_coordination_number": 4.65, "oxygen_bond_angstrom": 2.134, "share_of_its_oxygens_on_Si": 0.09, "share_of_its_oxygens_on_Hf": 0.45}}, "Si_O_Si_bridges": 46, "oxygens_on_one_Si": 4, "O_O_bonds": 0}, "structure_from_the_learned_potentials": {"cell_angstrom": [10.5, 10.5, 30.0], "elements": "O O O O O O O O Si O Si O O O Si O Si O O Si O Si O O Si Si Si O O O Si O O O Si O Si O O O Si O O O O O O O O Si Si Si Si O Si O O O O Si O O Si O Si O Si O O O Si Si Hf O O Hf Hf O O O O Hf O O O O O Hf O Hf O O O O Hf O O Hf O Hf O Hf O O O O O O Hf O O O O Hf Hf Hf O Hf O O Hf O O O Hf O Hf O O O Hf Hf O O Hf O Hf O O O Hf O Hf O Pa O P O P O P O O O O O O O O P O O P P O O O Pa O O O O", "tags": "0010101011011011001010000001111001010101011010001010001011110011101010112121222212122121111211212112121222112222121121221121221221221121111212111111111111111111111111111111", "positions_angstrom": [[5.346, 7.885, 5.467], [6.791, 5.822, 5.868], [8.63, 10.484, 10.399], [0.037, 2.566, 6.683], [6.782, 6.203, 12.158], [3.437, 4.273, 8.102], [10.152, 7.781, 11.178], [1.665, 0.792, 5.715], [3.778, 8.325, 11.33], [7.096, 2.001, 10.107], [1.586, 2.216, 6.477], [7.538, 5.167, 10.087], [1.314, 9.724, 10.785], [2.336, 8.826, 7.214], [8.22, 1.098, 9.28], [1.515, 3.134, 9.793], [7.77, 0.373, 6.316], [4.191, 5.452, 5.844], [7.13, 3.625, 12.188], [1.474, 7.513, 7.69], [5.134, 1.976, 12.143], [8.383, 5.905, 6.137], [7.542, 0.557, 7.912], [5.347, 9.317, 7.664], [9.937, 8.491, 5.927], [5.214, 8.133, 8.778], [2.143, 9.734, 5.853], [9.804, 4.305, 9.825], [5.054, 7.817, 12.116], [3.918, 8.267, 9.708], [2.223, 10.43, 11.96], [5.153, 6.782, 7.863], [8.458, 3.424, 8.003], [2.411, 1.489, 11.754], [2.932, 2.97, 8.917], [3.726, 9.87, 11.752], [5.375, 6.476, 6.266], [7.731, 8.522, 12.113], [8.534, 5.994, 7.763], [2.744, 1.987, 14.617], [9.028, 3.075, 6.505], [7.693, 1.165, 12.518], [9.13, 5.272, 12.566], [8.937, 9.77, 6.017], [2.377, 7.56, 11.66], [9.098, 7.178, 5.391], [3.725, 9.862, 5.412], [1.899, 6.135, 6.91], [9.733, 1.723, 9.045], [8.52, 4.809, 8.873], [6.526, 7.646, 11.5], [2.922, 4.879, 6.671], [5.168, 9.394, 6.035], [10.449, 7.977, 7.382], [9.089, 0.714, 11.805], [0.84, 8.941, 5.148], [6.433, 7.961, 9.884], [10.042, 2.04, 11.486], [9.752, 10.014, 12.679], [10.454, 2.802, 10.044], [6.382, 10.398, 5.602], [2.355, 1.893, 7.864], [1.158, 8.086, 10.687], [4.012, 2.699, 10.058], [6.688, 2.153, 11.705], [8.192, 1.866, 5.808], [3.656, 2.54, 11.665], [2.261, 3.598, 5.88], [1.435, 7.346, 9.285], [8.988, 4.465, 5.653], [9.316, 8.478, 12.391], [7.72, 5.012, 11.72], [3.939, 2.406, 24.426], [3.044, 3.772, 12.494], [2.65, 4.159, 24.796], [4.404, 7.142, 18.512], [1.273, 4.158, 23.327], [0.151, 9.409, 23.03], [7.931, 5.902, 22.836], [7.925, 9.403, 22.835], [0.196, 4.812, 18.104], [3.936, 9.406, 24.427], [6.616, 4.149, 21.064], [5.404, 5.907, 23.029], [5.09, 7.656, 24.848], [1.017, 8.585, 18.999], [2.677, 9.407, 22.844], [7.112, 5.936, 20.167], [10.416, 2.585, 17.015], [6.896, 3.083, 17.28], [6.742, 7.864, 15.772], [7.895, 7.655, 24.788], [4.26, 5.885, 16.959], [6.779, 7.702, 21.144], [1.272, 7.659, 23.328], [9.036, 9.677, 19.574], [2.644, 0.657, 24.798], [2.335, 9.354, 20.679], [1.688, 7.556, 21.236], [3.941, 5.906, 24.424], [6.554, 0.745, 21.236], [6.524, 4.158, 23.322], [3.932, 1.092, 20.357], [10.336, 7.659, 24.852], [5.092, 4.157, 24.849], [2.647, 7.659, 24.8], [4.006, 0.785, 16.821], [2.415, 6.32, 19.022], [9.184, 9.406, 24.419], [2.681, 5.91, 22.843], [0.154, 2.409, 23.03], [5.4, 9.409, 23.032], [3.878, 3.678, 20.645], [9.186, 2.408, 24.42], [4.661, 0.161, 18.616], [2.078, 3.868, 14.279], [5.087, 0.658, 24.851], [2.267, 2.388, 20.594], [7.894, 0.659, 24.784], [10.334, 0.658, 24.848], [7.684, 6.312, 16.773], [1.397, 0.62, 21.194], [7.897, 4.16, 24.797], [6.545, 9.9, 18.914], [6.517, 0.658, 23.319], [7.928, 2.416, 22.836], [7.45, 9.527, 20.684], [0.156, 5.91, 23.035], [10.338, 4.156, 24.85], [8.115, 1.579, 17.994], [1.271, 0.658, 23.326], [9.186, 5.906, 24.422], [7.541, 4.688, 18.182], [9.309, 7.352, 17.487], [6.52, 7.658, 23.318], [9.087, 6.304, 20.069], [2.939, 5.588, 20.788], [4.021, 8.86, 19.698], [8.913, 5.722, 15.12], [2.679, 2.404, 22.844], [0.054, 6.659, 18.886], [5.401, 2.409, 23.031], [5.547, 2.478, 20.663], [1.452, 4.186, 21.173], [8.505, 10.188, 17.575], [3.886, 4.73, 14.808], [5.786, 9.054, 15.956], [5.74, 2.057, 18.749], [9.738, 5.938, 13.87], [0.068, 2.876, 14.547], [4.79, 4.789, 16.027], [6.657, 10.292, 16.226], [9.682, 7.504, 13.659], [6.292, 5.099, 15.74], [0.678, 5.467, 13.952], [1.864, 4.028, 16.404], [9.331, 0.852, 15.563], [1.857, 10.039, 13.499], [2.145, 8.95, 16.712], [9.63, 2.33, 15.604], [0.242, 10.369, 17.38], [6.509, 6.938, 18.401], [0.978, 3.618, 17.547], [1.43, 9.601, 17.89], [4.881, 8.803, 17.212], [1.69, 2.878, 18.685], [8.293, 3.083, 15.768], [2.975, 0.089, 15.219], [4.924, 3.424, 16.726], [4.815, 6.115, 20.164], [2.366, 0.008, 18.72], [4.842, 9.331, 14.785]]}, "structure_after_r2SCAN": {"cell_angstrom": [10.5, 10.5, 30.0], "elements": "O O O O O O O O Si O Si O O O Si O Si O O Si O Si O O Si Si Si O O O Si O O O Si O Si O O O Si O O O O O O O O Si Si Si Si O Si O O O O Si O O Si O Si O Si O O O Si Si Hf O O Hf Hf O O O O Hf O O O O O Hf O Hf O O O O Hf O O Hf O Hf O Hf O O O O O O Hf O O O O Hf Hf Hf O Hf O O Hf O O O Hf O Hf O O O Hf Hf O O Hf O Hf O O O Hf O Hf O Pa O P O P O P O O O O O O O O P O O P P O O O Pa O O O O", "tags": "0010101011011011001010000001111001010101011010001010001011110011101010112121222212122121111211212112121222112222121121221121221221221121111212111111111111111111111111111111", "positions_angstrom": [[5.346, 7.885, 5.467], [6.791, 5.822, 5.868], [8.664, 10.502, 10.387], [0.037, 2.566, 6.683], [6.823, 6.242, 12.151], [3.437, 4.273, 8.102], [10.145, 7.85, 11.11], [1.665, 0.792, 5.715], [3.786, 8.348, 11.314], [7.151, 2.03, 10.102], [1.586, 2.216, 6.477], [7.545, 5.164, 10.085], [1.337, 9.786, 10.728], [2.336, 8.826, 7.214], [8.249, 1.11, 9.268], [1.533, 3.165, 9.783], [7.77, 0.373, 6.316], [4.191, 5.452, 5.844], [7.151, 3.655, 12.189], [1.474, 7.513, 7.69], [5.188, 1.965, 12.104], [8.383, 5.905, 6.137], [7.542, 0.557, 7.912], [5.347, 9.317, 7.664], [9.937, 8.491, 5.927], [5.214, 8.133, 8.778], [2.143, 9.734, 5.853], [9.821, 4.318, 9.798], [5.052, 7.827, 12.105], [3.914, 8.273, 9.694], [2.262, 10.511, 11.874], [5.153, 6.782, 7.863], [8.458, 3.424, 8.003], [2.483, 1.564, 11.664], [2.932, 2.97, 8.917], [3.763, 9.911, 11.698], [5.375, 6.476, 6.266], [7.736, 8.571, 12.097], [8.534, 5.994, 7.763], [3.006, 2.185, 14.425], [9.028, 3.075, 6.505], [7.745, 1.192, 12.514], [9.186, 5.287, 12.512], [8.937, 9.77, 6.017], [2.362, 7.641, 11.663], [9.098, 7.178, 5.391], [3.725, 9.862, 5.412], [1.899, 6.135, 6.91], [9.76, 1.733, 9.023], [8.52, 4.809, 8.873], [6.534, 7.678, 11.5], [2.922, 4.879, 6.671], [5.168, 9.394, 6.035], [10.449, 7.977, 7.382], [9.13, 0.736, 11.791], [0.84, 8.941, 5.148], [6.432, 7.98, 9.88], [10.08, 2.054, 11.462], [9.783, 10.035, 12.664], [10.473, 2.82, 10.026], [6.382, 10.398, 5.602], [2.355, 1.893, 7.864], [1.162, 8.143, 10.658], [4.084, 2.667, 9.972], [6.747, 2.178, 11.7], [8.192, 1.866, 5.808], [3.751, 2.583, 11.58], [2.261, 3.598, 5.88], [1.449, 7.359, 9.282], [8.988, 4.465, 5.653], [9.322, 8.515, 12.35], [7.747, 5.04, 11.72], [4.163, 2.515, 24.175], [3.209, 3.892, 12.309], [2.874, 4.268, 24.545], [4.707, 7.246, 18.345], [1.498, 4.267, 23.076], [0.376, 9.517, 22.779], [8.156, 6.01, 22.585], [8.15, 9.512, 22.584], [0.493, 5.094, 17.952], [4.16, 9.515, 24.176], [6.869, 4.248, 20.825], [5.629, 6.016, 22.778], [5.314, 7.765, 24.596], [1.416, 8.814, 18.664], [2.902, 9.515, 22.593], [7.378, 6.063, 20.031], [10.526, 2.924, 16.84], [7.243, 3.043, 17.056], [7.397, 8.435, 15.877], [8.12, 7.764, 24.537], [4.494, 5.896, 16.873], [6.991, 7.821, 20.931], [1.497, 7.768, 23.077], [9.296, 9.59, 19.367], [2.869, 0.765, 24.547], [2.617, 9.482, 20.438], [1.783, 7.718, 20.935], [4.166, 6.015, 24.173], [6.836, 0.859, 20.983], [6.749, 4.267, 23.07], [4.243, 1.188, 20.16], [10.56, 7.768, 24.6], [5.316, 4.266, 24.598], [2.872, 7.768, 24.549], [4.218, 0.938, 16.551], [2.718, 6.485, 18.85], [9.408, 9.515, 24.168], [2.906, 6.019, 22.592], [0.378, 2.518, 22.779], [5.624, 9.518, 22.78], [4.138, 3.77, 20.371], [9.41, 2.516, 24.169], [4.968, 0.296, 18.35], [2.325, 4.048, 14.136], [5.312, 0.767, 24.6], [2.528, 2.478, 20.322], [8.119, 0.768, 24.533], [10.559, 0.766, 24.597], [8.007, 6.477, 16.635], [1.651, 0.723, 20.939], [8.121, 4.269, 24.546], [6.824, 9.944, 18.71], [6.742, 0.767, 23.068], [8.152, 2.524, 22.585], [7.714, 9.616, 20.475], [0.381, 6.018, 22.784], [10.563, 4.265, 24.599], [8.441, 1.576, 17.869], [1.495, 0.767, 23.075], [9.41, 6.014, 24.171], [7.843, 4.744, 17.772], [9.625, 7.601, 17.334], [6.744, 7.767, 23.067], [9.33, 6.452, 19.853], [3.22, 5.646, 20.561], [4.299, 8.994, 19.453], [9.223, 5.688, 15.074], [2.904, 2.513, 22.593], [0.37, 6.927, 18.798], [5.626, 2.518, 22.78], [5.812, 2.571, 20.434], [1.717, 4.268, 20.929], [8.793, 10.2, 17.387], [4.108, 5.028, 14.581], [6.166, 9.374, 15.846], [5.978, 2.174, 18.488], [9.9, 5.961, 13.752], [0.349, 2.963, 14.367], [5.13, 5.12, 15.712], [6.745, 10.755, 16.266], [9.73, 7.523, 13.585], [6.434, 5.868, 15.376], [0.862, 5.575, 13.69], [2.074, 4.23, 16.209], [9.749, 0.908, 15.48], [1.948, 10.204, 13.434], [2.13, 9.585, 16.348], [9.912, 2.413, 15.419], [0.409, 10.857, 17.661], [6.8, 7.014, 18.24], [1.18, 3.86, 17.364], [1.648, 10.027, 17.72], [5.124, 8.927, 16.945], [1.897, 3.058, 18.449], [8.493, 3.021, 15.436], [3.403, 0.27, 14.881], [5.537, 3.693, 16.146], [5.09, 6.217, 19.992], [2.729, 0.273, 18.522], [5.37, 9.502, 14.558]]}, "run_times": ["melt and quench of 2 cells with the learned potential PET-MAD, 64 runs (172 atoms): 2,131 to 17,304 s each on 4 vCPUs (AMD EPYC, Intel Xeon).", "r²SCAN relaxation, 128 runs (172 atoms): 285 to 2,963 s each on 16 vCPUs (AMD EPYC, Intel Xeon).", "HSE06 single point, 4 runs (172 atoms): 396 to 627 s each on 16 vCPUs (AMD EPYC)."]}